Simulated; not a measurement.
{"formula": "NaAlSi3O8", "space_group": "Pc", "property": "refractive index and optical absorption", "method": {"name": "r²SCAN by independent particles, moved to HSE06's gap, without excitons, local fields, phonons or spin–orbit coupling", "program": "dft", "known_error": "In our tests on 54 crystals with direct gaps over 1.2 eV, it missed the refractive index measured below the gap by 3% on average, while Abbe numbers were about a quarter too high, and absorption near the edge was often only half the measured."}, "notes": ["The onsets share the error of HSE06's gap. In our tests on 19 crystals other than halides to which it gave over 6 eV, HSE06 missed the measured gap, mostly an edge of absorption, by 0.65 eV on average, and was usually too narrow.", "The remaining notes are on the crystal's structure and ground state.", "The gap in r²SCAN is typically 20 to 30% too narrow, by our tests."], "values": {"refractive_index_at_long_wavelengths": 1.5, "electronic_permittivity": 2.26, "refractive_index_at_589_nm": 1.51, "birefringence_at_long_wavelengths": 0.009, "birefringence_at_589_nm": 0.009, "abbe_number": 83, "onset_of_direct_absorption_at_1_per_μm_eV": 7.8, "onset_above_band_gap_eV": 0.86, "onset_of_direct_absorption_at_10_per_μm_eV": 8.7, "direct_absorption_at_589_nm_per_μm": 0, "efficiency_of_an_ideal_solar_cell_0.5_μm_thick_by_direct_absorption_percent": 0.0}, "measured": ["Measured on NaAlSi3O8 (albite, P-1): refractive index 1.529 (average).", "Measured on NaAlSi3O8 (albite, P-1): refractive index 1.529 (average index).", "Measured on NaAlSi3O8 (albite, P-1): refractive index 1.529 (average refractive index).", "Measured on NaAlSi3O8 (albite, P-1): size of the birefringence 0.008 (single crystal, at 589 nm, maximum birefringence).", "Measured on NaAlSi3O8 (albite, P-1): size of the birefringence 0.008 (single crystal, visible)."], "structure": {"cell": {"a": 8.218, "b": 4.804, "c": 11.738, "beta": 132.42}, "sites": [["Na", "2a", 0, 0.2153, 0], ["Al", "2a", 0.1312, 0.3662, 0.3358], ["Si", "2a", 0.458, 0.0915, 0.6537], ["Si", "2a", 0.5194, 0.4187, 0.339], ["Si", "2a", 0.8316, 0.1365, 0.652], ["O", "2a", 0.2232, 0.2145, 0.5064], ["O", "2a", 0.3449, 0.4869, 0.3527], ["O", "2a", 0.4086, 0.1997, 0.1966], ["O", "2a", 0.591, 0.3012, 0.8026], ["O", "2a", 0.6187, 0.0268, 0.6232], ["O", "2a", 0.749, 0.2871, 0.4948], ["O", "2a", 0.9639, 0.3528, 0.7937], ["O", "2a", 0.9796, 0.125, 0.1842]], "relaxed_in": "r²SCAN", "starting_structure": "a calculated one from the Alexandria database"}, "ground_state": {"method": "r²SCAN", "program": "dft", "energy_above_hull_meV_per_atom": 0, "magnetic_order": "none"}, "notes_on_the_results": {"notes": ["Every transition is moved up by 1.15 eV, which makes the least direct gap 6.94 eV, as in HSE06. That is also its band gap.", "The transition across r²SCAN's least direct gap, at Γ, is forbidden or nearly so: its Kane energy 2|p|²/m is under 0.01 eV. The first transition at that point whose mean Kane energy is 1 eV or more lies 1.11 eV higher.", "Direct absorption that is under 1 per μm, but can still matter in a thick piece, begins at the least direct gap of 6.94 eV.", "Some polarisation reaches 1 per μm at 7.63 eV, and at 8.02 eV all of them do, a spread of 0.39 eV. The first polarisation lies along b and the last nearly perpendicular to the bc plane, 90° apart.", "Up to 14 eV, the mean ε₂, smoothed by 0.1 eV, has a peak of 2.8 at 12.0 eV."]}, "run_times": {"this_property": ["HSE06 single point with band energies (26 atoms, 18 k-points, bands at 7 k-points): 30 s on 16 vCPUs (Intel Xeon).", "r²SCAN single point with independent-particle optics (26 atoms, 54 k-points, 152 bands, k·p interpolation between the k-points): 4.2 min on 4 vCPUs (Intel Xeon).", "r²SCAN single point with independent-particle optics (26 atoms, 54 k-points, 1 k-point for the optics, 52 empty bands): 74 s on 4 vCPUs (Intel Xeon).", "Together these used 30 vCPU-minutes."]}}